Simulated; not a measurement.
{"step": "Ni(CH2CHCH2)(Cp)* → Ni(cyclo[CCHCHCHCH])(CH2CHCH2)* + H*", "covered_by": "Si*, 14 in the cell, or 13.4 a nm²", "abbreviations": {"Cp": "cyclopentadienyl, C5H5"}, "face": "δ-Ni₂Si(100)", "about": "Part of a network of reactions for the thermal atomic layer deposition of Ni2Si on itself. The slab was cut from the crystal at rev-vdW-DF2's lattice (a = 5.016, b = 3.715, c = 7.040 Å), and is 6.9 Å thick, with its lowest 44% of atoms held and Ni outermost. In rev-vdW-DF2 it had the lowest surface energy, by only 1 to 3%, of 57 endings of 9 low-index faces that aren't polar, each in its smallest cell, at chemical potentials midway between those of the film's equilibria with its two neighbouring solids. In rev-vdW-DF2's tests of this slab with Cl, CO and an adatom, a finer k-mesh than the energies' moved an energy of adsorption by up to 0.007 eV (0.5%), a wider cell (where the site was the same) by 0.009 eV (0.7%), and more held layers by 0.07 eV (5.0%), where the percentages are of those energies' mean size. The film is taken to be this form of the crystal, though it may grow in another, or be amorphous.", "method": "Plane-wave PAW DFT in our DFT code. rev-vdW-DF2 made the structures and vibrations, from starts that learned potentials proposed, and r²SCAN+rVV10, optB88-vdW and RPBE are single points on those structures. optB88-vdW is close kin to rev-vdW-DF2, so their agreement shows little. RPBE has no dispersion, so it binds large fragments too weakly, to the slab and to each other. A star marks what is adsorbed. Energies are electronic, with no zero-point energy unless they say so. PET-MAD ran with D3 dispersion. The slab is Ni48Si24, with its lowest 32 atoms held, in a cell of 1.05 nm² by 27.5 Å, with a dipole correction. Its k-mesh is 2×2 shifted for structures and 3×3 for energies, which are extrapolated from a Gaussian smearing of 0.2 eV. Each energy had a search for lower electronic states. rev-vdW-DF2's also tested for a magnet, and the other methods have spin only where it found one. In a bond or a structure the slab's atoms are marked (s) and the layer's (l), and z is from the slab's highest atom under the layer alone. Atoms count as bonded within 1.22 times the sum of their covalent radii plus 0.1 Å, and hollows of different stacking aren't told apart. Wavenumbers are with the slab held still, so by the reduced mass the stretch of a bond to one of its atoms is too low, by up to about half where that atom is much the lighter. The layer is held still too, so the stretch of a heavy atom's bond to one of its light atoms can be several times too low. The layer serves as the surface. Its atoms stay near their places in the lowest arrangement found in which all touch the slab, and none of the slab's moves by over about 1.8 Å. Each energy is taken against that layer alone. Whatever the equation names is added to the whole layer. Whether such a layer would form, or last at a process's temperature, isn't tested here. Each reactant and product is at its lowest found, in a cell of its own with the whole layer.", "the_layer_alone_in_rev-vdW-DF2": {"copies_by_their_bonds": {"Si to 2 Ni": 4, "Si to 3 Ni and 2 Si": 4, "Si to 2 Ni and 1 Si": 2, "Si to 3 Ni and 1 Si": 2, "Si to 1 Ni": 2}, "contacts_of_bonding_length_between_copies": {"Si–Si": 18}}, "search": "The learned potential PET-MAD began 18 scans and 40 guesses with the bonds half made, and refined the lowest. DFT tried 2 of its lowest paths, and a lower one may exist. Moves between sites are taken to be faster than the step.", "known_errors": ["Against 15 barriers of small molecules on Ru, Rh, Ir and NiAl, derived from measurements (three are those of functionals that match molecular beams, one of them RPBE), the mean absolute error was 0.41 eV (46% of the mean size) in rev-vdW-DF2, 0.50 (55%) in r²SCAN+rVV10, 0.35 (39%) in optB88-vdW and 0.16 (18%) in RPBE. On average rev-vdW-DF2 put the 7 from the gas 0.56 eV (77%) too low, the 5 splittings on the surface 0.29 eV (31%) too low and the 3 recombinations 0.28 eV (22%) too high. In rev-vdW-DF2, 29 differences between them of over 0.2 eV (0.87 on average) were 58% off, and 86% had the right sign. So rev-vdW-DF2 missed our pass mark (0.2 eV and 25%, with differences under 50% off and 85% right in sign). RPBE met it. Trends between faces are barely tested. No measured case had a halogen, a precursor or a large ligand, or was on Mo or a silicide.", "In all 26 whole reactions that were checked against tabulated enthalpies (of metal halides, carbonyls and RuO₄), all four methods put the way from the gaseous precursor to the film too far uphill, by a mean 1.6 to 1.9 eV a molecule (47% to 57% of the mean size). Their spread doesn't show this error, and how it's shared among the steps is unknown.", "That check is of clean faces. Among spectators only two values were checked, water's binding among O on Ru and CO's barrier to burning among O on Rh (with 0.44 of a layer, against the measured 0.5), and the mean absolute error was 0.18 eV (20% of the mean size) in rev-vdW-DF2, 0.33 (37%) in r²SCAN+rVV10, 0.18 (21%) in optB88-vdW and 0.27 (30%) in RPBE. These are too few for a pass.", "A lower arrangement may exist. A fragment that is no step's reactant has seldom had such a start.", "Of 161 random states and tops on covered faces, a search twice as long from another seed found one lower by over 0.1 eV for 29 (18%), by 1.12 eV at most, and only a higher one for 25. It found one for 1 of the 2 that had none.", "In 14 random cases with no spin in the narrower cells, VASP's r²SCAN+rVV10 gave the saddles' heights over their two ends within 0.008 eV of this program's on average (1.0% of their mean size), and 0.04 eV at worst."], "outcome": "The top is a saddle that was converged on DFT's forces, with a negative curvature along its mode. DFT relaxations from its two sides gave the structures before and after it. Those could stop at 0.05 eV/Å, so either may be a shelf and no true minimum. It's the highest point of a path of several stages, not all of which DFT followed.", "top_above_the_reactants_eV": {"covered": {"rev-vdW-DF2": 1.13, "r²SCAN+rVV10": 1.11, "optB88-vdW": 1.27, "RPBE": 1.25, "range": "0.16 eV, 13% of their mean size (0.16 eV without RPBE)"}, "clean": {"rev-vdW-DF2": 1.43, "r²SCAN+rVV10": 1.39, "optB88-vdW": 1.5, "RPBE": 1.56}}, "top_above_the_free_molecule_eV": {"covered": {"rev-vdW-DF2": -1.14, "r²SCAN+rVV10": -1.49, "optB88-vdW": -1.06, "RPBE": 0.28, "range": "1.77 eV, 178% of their mean size (0.43 eV without RPBE)", "signs": "differ, but only by RPBE's"}, "clean": {"rev-vdW-DF2": -1.83, "r²SCAN+rVV10": -2.17, "optB88-vdW": -1.6, "RPBE": 0.26}}, "rise_of_the_top_from_the_clean_face_eV": {"rev-vdW-DF2": 0.69, "r²SCAN+rVV10": 0.68, "optB88-vdW": 0.54, "RPBE": 0.01, "range": "0.68 eV, 142% of their mean size (0.15 eV without RPBE)", "signs": "too near zero to tell"}, "rates": {"about": "By transition-state theory, at kT/h over the highest in free energy of the top and the two sides, with no tunnelling, diffusion or count of equivalent paths. Where two fragments meet, a constant is per site, and is to be multiplied by both coverages. The adsorbate's atoms vibrate harmonically on a rigid slab, with imaginary modes and those under 50 cm⁻¹ raised to that, which understates the entropy of what is loosely bound. They leave out the layer's own vibrations and the entropy of its arrangements. The products apart have no energy here, so no rise to them is counted.", "°C": [200, 300, 400], "forward": {"rev-vdW-DF2_zero_point_change_to_the_top_eV": -0.2, "rev-vdW-DF2_prefactor_over_the_top_at_300_°C_per_s": "2.1e+12", "log10_rate_constant_per_s": {"rev-vdW-DF2": [2.4, 4.2, 5.5], "r²SCAN+rVV10": [2.6, 4.4, 5.6], "optB88-vdW": [0.9, 2.9, 4.4], "RPBE": [1.1, 3.1, 4.5], "range": [1.7, 1.5, 1.2], "range_without_RPBE": [1.7, 1.5, 1.2]}}, "from_the_gas": {"about": "Of an ideal gas that is trapped at every collision, and then either leaves or takes this step, on 15 sites a nm².", "collisions_per_site_and_s_at_10_Pa": [6300.0, 5700.0, 5300.0], "log10_chance_per_collision": {"rev-vdW-DF2": [0.0, 0.0, 0.0], "r²SCAN+rVV10": [0.0, 0.0, 0.0], "optB88-vdW": [0.0, 0.0, 0.0], "RPBE": [-7.8, -7.4, -7.0], "range": [7.8, 7.4, 7.0], "range_without_RPBE": [0.0, 0.0, 0.0]}}}, "in_rev-vdW-DF2": {"apart": {"Ni(CH2CHCH2)(Cp)*": "Ni to 1 Si; C to 1 Si", "H*": "H to 1 Si"}, "along_the_path": {"before": {"eV_against_the_top_on_the_structures_mesh": -0.83, "parting_C14–H15_Å": 1.1, "bonded": "Ni to 2 Si; C to 1 Si (×2)"}, "top": {"eV_against_the_top_on_the_structures_mesh": 0.0, "parting_C14–H15_Å": 1.47, "bonded": "Ni to 2 Si; C to 1 Si (×2); H to 1 Si"}, "after": {"eV_against_the_top_on_the_structures_mesh": -0.51, "parting_C14–H15_Å": 2.63, "bonded": "Ni to 2 Si; C to 1 Si (×2); H to 2 Si"}}, "at_the_top": {"bonds_to_the_slab_Å": {"Ni1–Si(l)": [2.35, 2.58], "C2–Si(l)": [1.92], "C14–Si(l)": [1.93], "H15–Si(l)": [1.71]}, "own_bonds_Å": {"Ni1–C5": 2.08, "C2–C5": 1.51, "Ni1–C7": 2.05, "C5–C7": 1.4, "Ni1–C10": 2.2, "Ni1–C12": 2.05, "C10–C12": 1.42, "Ni1–C14": 2.15, "C12–C14": 1.49, "Ni1–C16": 2.2, "C14–C16": 1.45, "Ni1–C18": 2.24, "C10–C18": 1.42, "C16–C18": 1.42}, "bader_charge_e": -1.43, "bader_charges_e": {"Ni1": 0.33, "C2": -0.64, "C5": -0.08, "C7": -0.12, "C10": -0.08, "C12": -0.14, "C14": -0.66, "C16": -0.1, "C18": -0.08}, "work_function_eV": {"the_layer_alone": 4.92, "with_it": 3.62}, "wavenumbers_cm-1": "901i 69 86 100 124 138 173 175 198 225 252 282 363 393 411 437 546 559 636 667 718 764 777 808 818 836 861 872 880 893 926 966 1002 1025 1034 1046 1087 1092 1150 1167 1248 1256 1320 1371 1372 1386 1395 1487 2898 2957 3018 3026 3101 3106 3110 3122 3147", "structure_Å": "Ni1 0.00 0.00 3.92; C2 2.62 -1.45 3.28; H3 2.98 -2.49 3.27; H4 3.51 -0.81 3.48; C5 1.60 -1.25 4.37; H6 1.99 -0.78 5.28; C7 0.38 -1.93 4.49; H8 0.08 -2.66 3.74; H9 -0.09 -2.04 5.47; C10 -0.88 1.62 5.12; H11 -1.62 1.53 5.91; C12 -1.15 1.68 3.73; H13 -2.14 1.74 3.28; C14 0.11 1.93 2.98; H15 -0.13 3.12 2.15; C16 1.13 1.89 4.01; H17 2.21 1.95 3.82; C18 0.53 1.70 5.28; H19 1.06 1.65 6.23; Si(l) 0.46 0.74 1.49; Si(l) -1.49 -0.74 2.26; Si(l) 2.03 -1.04 1.51; Si(l) -0.07 3.85 0.60"}}, "notes": ["Ni(CH2CHCH2)(Cp)* is bound differently on the clean face (Ni to 3 Ni and 2 Si; C to 2 Ni; C to 1 Ni (×5)), so the two faces' values are of unlike states.", "The two faces' tops are bound in unlike ways, so their difference includes a change of path."], "doubts": ["Some of these results are doubtful; see the notes after them."], "notes_on_the_results": {"doubts": ["Ni(CH2CHCH2)(Cp)* moves an atom of the slab or the layer by 0.77 Å, so it doesn't simply lie on the face as that was cut.", "Ni(CH2CHCH2)(Cp)* on the clean face has a ring that lies on the slab, and holds its Ni by only one carbon, so it's well on the way to splitting.", "H* moves an atom of the slab or the layer by 0.86 Å, so it doesn't simply lie on the face as that was cut.", "The top moves an atom of the slab or the layer by 0.78 Å, so it doesn't simply lie on the face as that was cut."]}, "run_times": ["a search for a fragment's layers with the learned potential PET-MAD (97 atoms): 3,870 s on 16 vCPUs (AMD EPYC).", "anneals by molecular dynamics, and relaxations with a learned potential, and not DFT (86 atoms): 100 s on one shared H100.", "relaxations with a learned potential, and not DFT (86 atoms): 1 s on one shared H100.", "rev-vdW-DF2 relaxation of a slab in our DFT code, 5 runs (86 atoms): 56 to 94 s each on 16 vCPUs (AMD EPYC, Intel Xeon).", "rev-vdW-DF2 single point on a slab in our DFT code, with a search for lower electronic states, 4 runs (86 to 105 atoms): 29 to 458 s each on 16 vCPUs (AMD EPYC, Intel Xeon).", "a search for a fragment's poses with the learned potential PET-MAD (105 atoms): 2,789 s on 16 vCPUs (Intel Xeon).", "a search for a step's saddles with the learned potential PET-MAD (105 atoms): 2,256 s on 16 vCPUs (AMD EPYC).", "rev-vdW-DF2 search for a saddle and its ends in our DFT code, with the learned potential PET-MAD choosing the steps (105 atoms): 1,520 s on 16 vCPUs (Intel Xeon).", "r²SCAN+rVV10 single point on a slab in our DFT code, with a search for lower electronic states, 2 runs (86 to 105 atoms): 185 to 289 s each on 16 vCPUs (AMD EPYC).", "optB88-vdW single point on a slab in our DFT code, with a search for lower electronic states, 2 runs (86 to 105 atoms): 109 to 262 s each on 16 vCPUs (Intel Xeon).", "RPBE single point on a slab in our DFT code, with a search for lower electronic states, 2 runs (86 to 105 atoms): 47 to 68 s each on 16 vCPUs (AMD EPYC, Intel Xeon).", "rev-vdW-DF2 force constants of an adsorbate by finite differences in our DFT code, 4 runs (105 atoms): 442 to 1,635 s each on 16 vCPUs (AMD EPYC, Intel Xeon)."]}